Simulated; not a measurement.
{"step": "CoH(PF3)4* → CoH(PF3)3* + PF3*", "covered_by": "Si*, 24 in the cell, or 16.1 a nm²", "face": "CoSi₂(111)", "about": "Part of a network of reactions for the thermal atomic layer deposition of CoSi2 on itself. The slab was cut from the crystal at rev-vdW-DF2's lattice (a = 5.349 Å), and is 10.7 Å thick, with its lowest 50% of atoms held and Si outermost. In rev-vdW-DF2 it had the lowest surface energy of 18 endings of 9 low-index faces that aren't polar, each in its smallest cell, at chemical potentials midway between those of the film's equilibria with its two neighbouring solids. In rev-vdW-DF2's tests of this slab with Cl, CO and an adatom, a finer k-mesh than the energies' moved an energy of adsorption by up to 0.02 eV (1.6%), a wider cell (where the site was the same) by 0.01 eV (1.2%), and more held layers by 0.09 eV (7.5%), where the percentages are of those energies' mean size.", "method": "Plane-wave PAW DFT in our DFT code. rev-vdW-DF2 made the structures and vibrations, from starts that learned potentials proposed, and r²SCAN+rVV10, optB88-vdW and RPBE are single points on those structures. optB88-vdW is close kin to rev-vdW-DF2, so their agreement shows little. RPBE has no dispersion, so it binds large fragments too weakly, to the slab and to each other. A star marks what is adsorbed. Energies are electronic, with no zero-point energy unless they say so. PET-MAD ran with D3 dispersion. The slab is Co48Si96, with its lowest 72 atoms held, in a cell of 1.49 nm² by 32.5 Å, with a dipole correction. Its k-mesh is 2×2 shifted for structures and 3×3 shifted for energies, which are extrapolated from a Gaussian smearing of 0.2 eV. Each energy had a search for lower electronic states. rev-vdW-DF2's also tested for a magnet, and the other methods have spin only where it found one. In a bond or a structure the slab's atoms are marked (s) and the layer's (l), and z is from the slab's highest atom under the layer alone. Atoms count as bonded within 1.22 times the sum of their covalent radii plus 0.1 Å, and hollows of different stacking aren't told apart. Wavenumbers are with the slab held still, so by the reduced mass the stretch of a bond to one of its atoms is too low, by up to about half where that atom is much the lighter. The layer is held still too, so the stretch of a heavy atom's bond to one of its light atoms can be several times too low. The layer serves as the surface. Its atoms stay near their places in the lowest arrangement found in which all touch the slab, and none of the slab's moves by over about 1.8 Å. Each energy is taken against that layer alone. Whatever the equation names is added to the whole layer. Whether such a layer would form, or last at a process's temperature, isn't tested here. Each reactant and product is at its lowest found, in a cell of its own with the whole layer. But CoH(PF3)4* was sought by landing the free molecule, so a lower form may lie behind a barrier. A path may pass through such a form, and the values still count from the given one.", "the_layer_alone_in_rev-vdW-DF2": {"copies_by_their_bonds": {"Si to 1 Si": 12, "Si to 1 Co and 3 Si": 12}, "contacts_of_bonding_length_between_copies": {"Si–Si": 36}}, "search": "The learned potential PET-MAD began 18 scans and 40 guesses with the bonds half made, and refined the lowest. DFT tried 2 of its lowest paths, and a lower one may exist. Moves between sites are taken to be faster than the step.", "known_errors": ["Against 15 barriers of small molecules on Ru, Rh, Ir and NiAl, derived from measurements (three are those of functionals that match molecular beams, one of them RPBE), the mean absolute error was 0.41 eV (46% of the mean size) in rev-vdW-DF2, 0.50 (55%) in r²SCAN+rVV10, 0.35 (39%) in optB88-vdW and 0.16 (18%) in RPBE. On average rev-vdW-DF2 put the 7 from the gas 0.56 eV (77%) too low, the 5 splittings on the surface 0.29 eV (31%) too low and the 3 recombinations 0.28 eV (22%) too high. In rev-vdW-DF2, 29 differences between them of over 0.2 eV (0.87 on average) were 58% off, and 86% had the right sign. So rev-vdW-DF2 missed our pass mark (0.2 eV and 25%, with differences under 50% off and 85% right in sign). RPBE met it. Trends between faces are barely tested. No measured case had a halogen, a precursor or a large ligand, or was on Mo or a silicide.", "In all 26 whole reactions that were checked against tabulated enthalpies (of metal halides, carbonyls and RuO₄), all four methods put the way from the gaseous precursor to the film too far uphill, by a mean 1.6 to 1.9 eV a molecule (47% to 57% of the mean size). Their spread doesn't show this error, and how it's shared among the steps is unknown.", "That check is of clean faces. Among spectators only two values were checked, water's binding among O on Ru and CO's barrier to burning among O on Rh (with 0.44 of a layer, against the measured 0.5), and the mean absolute error was 0.18 eV (20% of the mean size) in rev-vdW-DF2, 0.33 (37%) in r²SCAN+rVV10, 0.18 (21%) in optB88-vdW and 0.27 (30%) in RPBE. These are too few for a pass.", "A lower arrangement may exist. A fragment that is no step's reactant has seldom had such a start.", "Of 161 random states and tops on covered faces, a search twice as long from another seed found one lower by over 0.1 eV for 29 (18%), by 1.12 eV at most, and only a higher one for 25. It found one for 1 of the 2 that had none.", "In 14 random cases with no spin in the narrower cells, VASP's r²SCAN+rVV10 gave the saddles' heights over their two ends within 0.008 eV of this program's on average (1.0% of their mean size), and 0.04 eV at worst."], "outcome": "The top is a saddle that was converged on DFT's forces, with a negative curvature along its mode. DFT relaxations from its two sides gave the structures before and after it. Those could stop at 0.05 eV/Å, so either may be a shelf and no true minimum. The saddle's mode hardly changes the reacting Co–P distance, so it's mainly another motion, such as a turn, a slide or an approach to the slab.", "top_above_the_reactants_eV": {"covered": {"rev-vdW-DF2": 0.95, "r²SCAN+rVV10": 0.83, "optB88-vdW": 0.9, "RPBE": 1.61, "range": "0.78 eV, 73% of their mean size (0.12 eV without RPBE)"}, "clean": {"rev-vdW-DF2": 1.64, "r²SCAN+rVV10": 1.9, "optB88-vdW": 1.55, "RPBE": 1.81}}, "top_above_the_free_molecule_eV": {"covered": {"rev-vdW-DF2": 0.42, "r²SCAN+rVV10": 0.27, "optB88-vdW": 0.18, "RPBE": 1.86, "range": "1.68 eV, 246% of their mean size (0.24 eV without RPBE)", "signs": "agree"}, "clean": {"rev-vdW-DF2": 1.09, "r²SCAN+rVV10": 1.29, "optB88-vdW": 0.8, "RPBE": 2.07}}, "rise_of_the_top_from_the_clean_face_eV": {"rev-vdW-DF2": -0.66, "r²SCAN+rVV10": -1.02, "optB88-vdW": -0.62, "RPBE": -0.21, "range": "0.81 eV, 129% of their mean size (0.40 eV without RPBE)", "signs": "agree"}, "rates": {"about": "By transition-state theory, at kT/h over the highest in free energy of the top and the two sides, with no tunnelling, diffusion or count of equivalent paths. Where two fragments meet, a constant is per site, and is to be multiplied by both coverages. The adsorbate's atoms vibrate harmonically on a rigid slab, with imaginary modes and those under 50 cm⁻¹ raised to that, which understates the entropy of what is loosely bound. They leave out the layer's own vibrations and the entropy of its arrangements. The products apart have no energy here, so no rise to them is counted.", "°C": [200, 300, 400], "forward": {"rev-vdW-DF2_zero_point_change_to_the_top_eV": -0.05, "rev-vdW-DF2_prefactor_over_the_top_at_300_°C_per_s": "2.2e+11", "log10_rate_constant_per_s": {"rev-vdW-DF2": [1.7, 3.4, 4.6], "r²SCAN+rVV10": [2.9, 4.4, 5.5], "optB88-vdW": [2.3, 3.9, 5.0], "RPBE": [-5.3, -2.4, -0.3], "range": [8.2, 6.8, 5.8], "range_without_RPBE": [1.2, 1.0, 0.9]}}, "from_the_gas": {"about": "Of an ideal gas that is trapped at every collision, and then either leaves or takes this step, on 15 sites a nm².", "collisions_per_site_and_s_at_10_Pa": [4000.0, 3600.0, 3300.0], "log10_chance_per_collision": {"rev-vdW-DF2": [-10.9, -10.0, -9.3], "r²SCAN+rVV10": [-9.2, -8.6, -8.2], "optB88-vdW": [-8.3, -7.9, -7.5], "RPBE": [-26.2, -22.7, -20.1], "range": [17.9, 14.8, 12.6], "range_without_RPBE": [2.6, 2.1, 1.8]}}}, "in_rev-vdW-DF2": {"apart": {"CoH(PF3)4*": "no bond to the slab"}, "along_the_path": {"before": {"eV_against_the_top_on_the_structures_mesh": -0.01, "parting_Co1–P7_Å": 2.27, "bonded": "P to 1 Si; H to 1 Si"}, "top": {"eV_against_the_top_on_the_structures_mesh": 0.0, "parting_Co1–P7_Å": 2.31, "bonded": "P to 1 Si; H to 1 Si"}, "after": {"eV_against_the_top_on_the_structures_mesh": -0.94, "parting_Co1–P7_Å": 5.38, "bonded": "Co to 1 Si"}}, "at_the_top": {"bonds_to_the_slab_Å": {"P7–Si(l)": [2.57], "H18–Si(l)": [1.64]}, "own_bonds_Å": {"Co1–P3": 2.11, "F2–P3": 1.57, "P3–F4": 1.57, "P3–F5": 1.57, "Co1–P7": 2.31, "F6–P7": 1.61, "P7–F8": 1.61, "P7–F9": 1.64, "Co1–P11": 2.1, "F10–P11": 1.58, "P11–F12": 1.58, "P11–F13": 1.57, "Co1–P15": 2.1, "F14–P15": 1.58, "P15–F16": 1.57, "P15–F17": 1.57, "Co1–H18": 1.67}, "bader_charge_e": -0.67, "bader_charges_e": {"Co1": 0.14, "F2": -0.78, "P3": 2.39, "F4": -0.8, "F5": -0.8, "F6": -0.8, "P7": 2.06, "F8": -0.8, "F9": -0.79, "F10": -0.78, "P11": 2.36, "F12": -0.8, "F13": -0.79, "F14": -0.79, "P15": 2.38, "F16": -0.79, "F17": -0.78}, "work_function_eV": {"the_layer_alone": 5.13, "with_it": 5.3}, "wavenumbers_cm-1": "20i 16 22 30 34 37 38 51 54 65 96 102 110 120 124 153 173 179 185 200 201 203 215 217 282 303 315 327 344 350 354 365 375 381 420 478 480 485 497 540 647 687 711 769 795 797 816 829 835 839 848 849 874 1501", "structure_Å": "Co1 0.00 0.00 5.46; F2 2.04 1.49 7.34; P3 1.70 1.19 5.84; F4 1.81 2.66 5.29; F5 3.11 0.68 5.37; F6 -1.80 -2.93 4.94; P7 -1.85 -1.33 5.09; F8 -3.39 -0.90 4.96; F9 -2.10 -1.52 6.71; F10 -1.28 1.41 7.91; P11 -1.27 1.43 6.33; F12 -0.94 2.96 6.15; F13 -2.83 1.52 6.12; F14 2.37 -1.69 6.72; P15 0.80 -1.54 6.64; F16 0.46 -3.07 6.46; F17 0.52 -1.43 8.19; H18 0.84 -0.17 4.03; Si(l) -2.10 -1.40 2.54; Si(l) 1.04 0.40 2.50"}}, "notes": ["CoH(PF3)4* is taken as it lands from the gas, with no full bond from its Co to the slab. A form with one may be much lower, and may be the one in which it lands on another face.", "In RPBE the reactant lies above the free molecule at this structure, so barriers and rates from that state mean little there."], "run_times": ["a search for a fragment's layers with the learned potential PET-MAD (179 atoms): 16,302 s on 16 vCPUs (Intel Xeon).", "anneals by molecular dynamics, and relaxations with a learned potential, and not DFT (168 atoms): 153 s on one shared H100.", "relaxations with a learned potential, and not DFT (168 atoms): 1 s on one shared H100.", "rev-vdW-DF2 relaxation of a slab in our DFT code, 2 runs (168 atoms): 102 to 139 s each on 16 vCPUs (AMD EPYC).", "rev-vdW-DF2 single point on a slab in our DFT code, with a search for lower electronic states, 3 runs (168 atoms): 45 to 819 s each on 16 vCPUs (AMD EPYC, Intel Xeon).", "a search for a fragment's poses with the learned potential PET-MAD (186 atoms): 2,606 s on 16 vCPUs (AMD EPYC).", "a search for a step's saddles with the learned potential PET-MAD (186 atoms): 2,954 s on 16 vCPUs (AMD EPYC).", "rev-vdW-DF2 search for a saddle and its ends in our DFT code, with the learned potential PET-MAD choosing the steps (186 atoms): 3,487 s on 16 vCPUs (Intel Xeon).", "r²SCAN+rVV10 single point on a slab in our DFT code, with a search for lower electronic states, 2 runs (168 to 186 atoms): 386 to 731 s each on 16 vCPUs (AMD EPYC, Intel Xeon).", "optB88-vdW single point on a slab in our DFT code, with a search for lower electronic states, 2 runs (168 to 186 atoms): 119 to 122 s each on 16 vCPUs (AMD EPYC).", "RPBE single point on a slab in our DFT code, with a search for lower electronic states, 2 runs (168 to 186 atoms): 120 to 377 s each on 16 vCPUs (AMD EPYC, Intel Xeon).", "a run of our DFT code that needed more memory (186 atoms): 566 s on 16 vCPUs (Intel Xeon).", "rev-vdW-DF2 single point on a slab in our DFT code, with a search for lower electronic states (186 atoms): 426 s on 32 vCPUs (AMD EPYC).", "rev-vdW-DF2 force constants of an adsorbate by finite differences in our DFT code, 3 runs (186 atoms): 1,033 to 1,779 s each on 16 vCPUs (AMD EPYC, Intel Xeon)."]}